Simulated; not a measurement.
{"formula": "Ag5Al4", "space_group": "P-1", "property": "optical response and colour of a metal", "method": {"name": "r²SCAN", "program": "dft", "known_error": "In our tests on 21 metals, its reflectance near 633 nm missed the measured one by 4 percentage points in the median, but by 19 to 28 in copper, TiN and AuAl₂, and in an earlier test by 38 in VN."}, "notes": ["The spectrum is that of independent particles, without local fields or spin–orbit coupling. The free electrons' damping isn't calculated, but taken as 0.1 eV. The transitions between bands are smeared by 0.1 eV, and their lifetimes, which would smooth peaks and dips, are left out.", "A reflectance is a flat surface's at normal incidence, and the colour is that of its mirror reflection in daylight. They and ε are means over polarisations. The film is free-standing and has that mean ε, and the sunlight is AM1.5G. The sphere is far smaller than the wavelength, and a value for a range is a mean over photon energy.", "r²SCAN puts the filled d bands of Ag too high, so any transitions from them begin too low, in a true metal by some tenths of an eV.", "The lowest plasmon is taken as the first energy at which ε₁ rises through zero with an ε₂ under 2, or under 5 if that zero is sharp. The strongest peak of energy loss can lie far higher. Over 8 eV ε₁ often grazes zero, so the plasmon can be many eV wide, and another zero could have counted. Its energy hasn't been tested against measurement."], "values": {"unscreened_plasma_energy_of_free_electrons_eV": 6.03, "least_unscreened_plasma_energy_over_polarisations_eV": 5.79, "polarisation_of_plasmon_and_onset": "none, as they are those of the mean ε", "lowest_plasmon_eV": 11.73, "interband_onset_eV": null, "reflectance_percent": {"450 nm": 71, "550 nm": 69, "633 nm": 70, "650 nm": 70}, "permittivity_at_633_nm": {"ε1": -15, "ε2": 31}, "interband_ε2": {"0.5 eV": 52, "0.75 eV": 35, "1 eV": 33, "1.25 eV": 40, "1.5 eV": 46, "2 eV": 29, "3 eV": 14, "5 eV": 2.7}, "plasmonic_quality_−ε1/ε2_at_633_nm": 0.49, "colour_CIELAB": {"L*": 87, "a*": 1, "b*": -1, "C*": 2}, "sunlight_absorbed_by_an_opaque_piece_percent": 29, "daylight_through_a_10_nm_film_percent": 14, "width_of_hyperbolic_range_eV": 0.0, "absorption_of_a_small_sphere_in_water_um2_per_um3": {"400 to 700 nm": 9.7, "700 to 1350 nm": 3.3}, "mean_interband_ε2_from_800_to_2500_nm": 39}, "structure": {"cell": {"a": 5.041, "b": 5.027, "c": 6.948, "alpha": 96.58, "beta": 97.61, "gamma": 120.01}, "sites": [["Ag", "1a", 0, 0, 0], ["Ag", "2i", 0.1323, 0.4503, 0.3466], ["Ag", "2i", 0.3407, 0.6705, 0.9985], ["Al", "2i", 0.2167, 0.2205, 0.6716], ["Al", "2i", 0.4461, 0.1058, 0.3284]], "relaxed_in": "r²SCAN", "starting_structure": "a calculated one from the Alexandria database"}, "ground_state": {"method": "r²SCAN", "program": "dft", "energy_above_hull_meV_per_atom": 21, "magnetic_order": "none"}, "notes_on_the_results": {"notes": ["The free electrons' plasma energy is 6.03 eV (6.3 nearly perpendicular to the ab plane, 6.0 at 17° from a and 5.8 at 47° from b). With the transitions between bands, the lowest plasmon lies at 11.73 eV, where the mean ε₁ rises through zero and ε₂, with the free electrons' part, is 1.3.", "Up to 8 eV, the mean ε₂ of the transitions between bands has a local peak of 46 at 1.5 eV. It is already over 1 at 0.3 eV, the lowest energy that is looked at, so no onset is given. A clear window, in which it stays under 1 just above the plasmon, is looked for only where the plasmon lies under 5 eV.", "At 633 nm, depending on the polarisation, the reflectance runs from 68 to 72%, a contrast of 4 points.", "The absorption of a small sphere of it in water has no strong, clear peak between 0.5 and 5 eV, but rises to 189 μm² per μm³ by 5 eV. The sphere's plasmon needs ε₁ near −3.5 and a small ε₂.", "From 1.01 eV to 1.48 eV, ε₁ is negative for one polarisation and positive for another. But to count as hyperbolic it has to be larger in size than ε₂ in both, and no such range is 0.05 eV wide. Within that stretch it comes nearest at 1.19 eV, where ε is −8.8 + 38i at 57° from a and 9.6 + 41i nearly perpendicular to the ab plane."]}, "run_times": {"this_property": ["r²SCAN single point with independent-particle optics (9 atoms, 486 k-points, 45 empty bands): 24 min on 16 vCPUs (AMD EPYC)."]}}